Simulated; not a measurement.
{"formula": "SrPd2Au10", "space_group": "Fmmm", "property": "Mössbauer parameters", "of": {"nucleus": "197Au"}, "method": {"name": "r²SCAN", "program": "dft", "known_error": "Those of linear gold(I) were 11 to 38% too small, and those of square-planar gold(III) up to 1.9 mm/s off, most of all where the measured one is near zero."}, "notes": ["Spin–orbit coupling is left out, which can move the gradients at and beside Au. In our tests it moved some heavy elements' by next to nothing, and Bi's in Bi₂Se₃ by over half.", "Where the asymmetry is near 1, the signs and Vzz's axis say little."], "structure": {"cell": {"a": 5.671, "b": 13.171, "c": 13.167}, "sites": [["Sr", "4a", 0, 0, 0], ["Pd", "8d", 0.25, 0, 0.25], ["Au", "8e", 0.25, 0.25, 0], ["Au", "16m", 0, 0.1079, 0.3895], ["Au", "16m", 0, 0.1695, 0.1759]], "relaxed_in": "r²SCAN", "starting_structure": "a calculated one from the Alexandria database"}, "values": {"sites": {"Au1": {"isomer_shift_mm_per_s": null, "quadrupole_splitting_mm_per_s": -2.05, "Vzz_1e21_V_per_m2": -17.1, "asymmetry": 0.92, "Vzz_axis": "at 40° to its shortest bond (to Au)"}, "Au2": {"isomer_shift_mm_per_s": null, "quadrupole_splitting_mm_per_s": -2.27, "Vzz_1e21_V_per_m2": -21.4, "asymmetry": 0.01, "Vzz_axis": "at 32° to its shortest bond (to Pd)"}, "Au3": {"isomer_shift_mm_per_s": null, "quadrupole_splitting_mm_per_s": -1.48, "Vzz_1e21_V_per_m2": -12.6, "asymmetry": 0.82, "Vzz_axis": "at 36° to its shortest bond (to Pd)"}}}, "ground_state": {"method": "r²SCAN", "program": "dft", "energy_above_hull_meV_per_atom": 26, "magnetic_order": "none"}, "notes_on_the_results": {"notes": ["The parameters are for atoms at rest. Velocities are for the γ ray of 77.3 keV. The splitting has the sign of eQVzz, for the ground level's tabulated quadrupole moment Q of +547 mb (Stone, IAEA, INDC(NDS)-0833, 2021). A site's number counts its element's sites in the structure's order.", "At Au1 the isomer shift comes out as +0.42 mm/s.", "At Au2 the isomer shift comes out as +1.02 mm/s.", "At Au3 the isomer shift comes out as +0.51 mm/s.", "By Löwdin's projections in the DFT code, Au1's d orbitals hold 9.73 electrons, and dxy + dx²−y² − (dxz + dyz)/2 − dz² is +0.03, with z along the axis of Vzz; Au2's d orbitals hold 9.74 electrons, and dxy + dx²−y² − (dxz + dyz)/2 − dz² is +0.04, with z along the axis of Vzz; Au3's d orbitals hold 9.79 electrons, and dxy + dx²−y² − (dxz + dyz)/2 − dz² is +0.03, with z along the axis of Vzz. These counts move charge from anions to cations, so they compare only between sites with like neighbours, and to about 0.03 electron. A positive imbalance makes Vzz more positive, but uneven p orbitals, which aren't counted, often outweigh it.", "The isomer shift is against a source in Pt, from the density at the nucleus by a straight line that is fitted to the measured shifts of 12 sites. It misses those by nearly a fifth of their range, so the shift isn't given as a value."]}, "run_times": {"this_property": ["r²SCAN single point with electric field gradients (13 atoms, 768 k-points): 83 s on 4 vCPUs (Intel Xeon).", "r²SCAN single point with electric field gradients on a coarser k-mesh as a check (13 atoms, 360 k-points): 96 s on 4 vCPUs (Intel Xeon).", "r²SCAN single point (13 atoms, 360 k-points): 16 s on 16 vCPUs (AMD EPYC).", "Together these used 16 vCPU-minutes."]}}